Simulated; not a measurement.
{"formula": "DyAsO4", "space_group": "I4_1/amd", "property": "electronic permittivity and Born charges", "method": {"name": "HSE06 perturbation theory, with the ions held, on the structure from r²SCAN", "program": "our DFT code", "known_error": "In our tests of HSE06 on 19 crystals without moments, the electronic permittivity was typically 2% from the measured one, and at worst 35% too low, but no tested crystal had 4f in the core."}, "notes": ["The indices and the reflectance, at normal incidence, hold well below the gap and above the vibrations, and the polarisability is by Clausius and Mossotti's relation. A single permittivity is a mean over directions, and the single index and the reflectance follow from the mean electronic permittivity. The principal indices are listed lowest first, and the birefringence is their spread.", "Tensors have x along a and y in the plane of a and b, and a Born tensor is that of the atom at its site's listed position, with a row for each direction of the field.", "The structure's stability wasn't tested in HSE06.", "The remaining notes are on the crystal's structure and ground state.", "Dy is calculated as trivalent, with its 4f electrons held in the core, so their moment and levels are left out. Its PAW file is pslibrary's, regenerated with an added f projector that was set by agreement with VASP.", "The gap in r²SCAN is usually too narrow, but the 4f levels that are left out, above all Pr's and Tb's, can really lie inside a wide gap, and make the real one narrower still."], "structure": {"origin_choice": 2, "cell": {"a": 7.058, "c": 6.285}, "sites": [["Dy", "4a", 0, 0.75, 0.125], ["As", "4b", 0, 0.25, 0.375], ["O", "16h", 0, 0.0684, 0.2005]], "relaxed_in": "r²SCAN", "starting_structure": "a measured one from the Crystallography Open Database"}, "values": {"electronic_permittivity": 3.22, "refractive_index": 1.79, "principal_refractive_indices": [1.757, 1.757, 1.867], "birefringence": 0.11, "reflectance_below_the_gap": 0.081, "electronic_polarisability_Å3_per_formula_unit": 7.95, "electronic_permittivity_tensor": [[3.09, 0, 0], [0, 3.09, 0], [0, 0, 3.49]], "born_charges_e": [{"site": "Dy", "mean": 4.03, "tensor": [[3.95, 0, 0], [0, 3.95, 0], [0, 0, 4.2]]}, {"site": "As", "mean": 3.61, "tensor": [[3.34, 0, 0], [0, 3.34, 0], [0, 0, 4.16]]}, {"site": "O", "mean": -1.91, "tensor": [[-1.08, 0, 0], [0, -2.56, -0.48], [0, -0.4, -2.09]]}]}, "ground_state": {"method": "r²SCAN", "program": "our DFT code", "energy_above_hull_meV_per_atom": 0, "magnetic_order_without_4f_moments": "none"}, "run_times": {"this_property": ["Our DFT code, HSE06 single point (12 atoms, 3×3×3 k-mesh): 17 s on 16 vCPUs (AMD EPYC).", "Our DFT code, HSE06 DFPT permittivity and Born charges with their ground state (12 atoms, 3×3×3 k-mesh): 1.7 min on 16 vCPUs (AMD EPYC).", "Together these used 32 vCPU-minutes."]}}